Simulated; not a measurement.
{"formula": "Ba2BN2F", "space_group": "Pnma", "property": "point defect", "of": {"defect": "Si on B's site"}, "method": {"name": "HSE06 supercell at one k-point, with the atoms held where r²SCAN left them after a search in PBEsol, and corrected for its size", "program": "VASP 6.6.1, with our DFT code for the band gap and the permittivities, and pydefect 0.10.1 for the correction"}, "notes": ["Charges from +1 to −3 were calculated, in a supercell of 72 atoms whose images lie 10.5 Å apart. There, at one mean-value k-point, away from Γ, VASP relaxed 19 defect structures with PBEsol, and then, with r²SCAN, the best at each charge that the defect held. A relaxation stops, often at its first step in the second functional, once it is predicted to gain under 4 meV more in the first or 8 meV in the second, and that gain is counted. One that runs out of steps may have up to 50 meV left. The size correction (after Kumagai and Oba) uses a static permittivity of 12.8 to 13.0 by axis.", "Only the nearest neighbours are listed, so longer bonds may be left out.", "The remaining notes are on the crystal's structure and ground state.", "The gap in r²SCAN is typically 20 to 30% too narrow, by our tests."], "caution": "Some of these results are doubtful; see the notes after them.", "structure": {"cell": {"a": 10.607, "b": 4.192, "c": 10.536}, "sites": [["Ba", "4c", 0.0287, 0.25, 0.1654], ["Ba", "4c", 0.1777, 0.25, 0.5144], ["B", "4c", 0.2226, 0.25, 0.8299], ["N", "4c", 0.1422, 0.25, 0.9293], ["N", "4c", 0.3111, 0.25, 0.7397], ["F", "4c", 0.4495, 0.25, 0.0949]], "relaxed_in": "r²SCAN", "starting_structure": "a guess, made by putting other elements into another crystal's structure, and relaxing or resizing it with learned potentials"}, "values": {"host_band_gap_eV": 3.69, "stable_charges": [1, 0, -1, -2], "transition_levels": [{"charges": "+1/0", "above_valence_band_eV": 1.21, "below_conduction_band_eV": 2.48}, {"charges": "0/-1", "above_valence_band_eV": 1.93, "below_conduction_band_eV": 1.76}, {"charges": "-1/-2", "above_valence_band_eV": 3.6, "below_conduction_band_eV": 0.1}]}, "ground_state": {"method": "r²SCAN", "program": "our DFT code", "energy_above_hull_meV_per_atom": 0, "magnetic_order": "none"}, "notes_on_the_results": {"notes": ["VASP then ran HSE06 on five of the defect's structures and on the perfect cell, with the atoms held. Those are the states that were stable in r²SCAN or might become so, and the hybrid hasn't tested any other charge. The valence-band top is the perfect cell's highest level, moved by r²SCAN's step from its k-point to the true top, and the gap of 3.7 eV is HSE06's by our DFT code.", "As the Fermi level rises through the gap, the defect's charge goes from +1 to 0, then −1, then −2. (+1/0) lies 1.21 eV above the valence-band top and 2.48 eV below the conduction-band bottom. (0/−1) lies 1.93 eV above the valence-band top and 1.76 eV below the conduction-band bottom. (−1/−2) lies 3.60 eV above the valence-band top and 0.10 eV below the conduction-band bottom.", "Counting from the valence-band top, the study from r²SCAN's energies, in the same gap, has (+1/0) at 1.17 eV; (0/−1) at 1.97 eV; (−1/−2) at 3.51 eV.", "At a charge of +1, it has 2 N at 1.59 Å, where B had 2 N at 1.34 Å, and lies 0.3 Å off the site. At a charge of 0, with one unpaired electron and 83% of the atoms' spin on two N and one Si, it has 2 N at 1.63 Å, where B had 2 N at 1.34 Å, and lies 0.3 Å off the site. At a charge of −1, it has 2 N at 1.67 Å, where B had 2 N at 1.34 Å, and lies 0.3 Å off the site. At a charge of −2, with one unpaired electron and 54% of the atoms' spin on one N, one Si and two Ba, it has 2 N at 1.69 to 1.72 Å, where B had 2 N at 1.34 Å, and lies 0.4 Å off the site.", "That near the conduction-band bottom, and at so high a charge, (−1/−2) may not lie in the gap at all, given the error of the correction for the cell's size.", "HSE06 often makes so wide a gap too narrow, by a few tenths of an eV or, in the widest, by over 2 eV, so levels may lie further from one edge or both than is given, and one just inside the true gap may be missed."], "on_the_method": {"known_error": "Twenty donors' levels were 0.13 eV from measured ones on average, but the eight deeper than 0.1 eV were 0.3 off and the worst 1.2."}}, "run_times": {"this_property": ["Our DFT code, r²SCAN single point (24 atoms, 24 k-points): 17 s on 4 vCPUs (AMD EPYC).", "Our DFT code, HSE06 single point with band energies (24 atoms, 32 k-points, bands at 1 k-point): 1.7 min on 32 vCPUs (AMD EPYC).", "Our DFT code, r²SCAN single point with band energies (24 atoms, 63 k-points, bands at 4 k-points): 26 s on 4 vCPUs (AMD EPYC).", "Our DFT code, r²SCAN DFPT Γ-point phonons, permittivity and Born charges with their ground state (24 atoms, 32 k-points, further k-points of its own for the field's response): 66 s on 16 vCPUs (AMD EPYC).", "pydefect, finite-size charge corrections, 24 runs: 2 to 3 s each on 4 vCPUs (AMD EPYC), summing to 52 s.", "Its runs, timed or not, include those on the perfect crystal, and the semilocal search for the defect's structures."]}}